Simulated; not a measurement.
{"formula": "Sr2Au9Al3", "space_group": "C2/c", "property": "Mössbauer parameters", "of": {"nucleus": "197Au"}, "method": {"name": "r²SCAN", "program": "dft", "known_error": "Those of linear gold(I) were 11 to 38% too small, and those of square-planar gold(III) up to 1.9 mm/s off, most of all where the measured one is near zero."}, "notes": ["Spin–orbit coupling is left out, which can move the gradients at and beside Au. In our tests it moved some heavy elements' by next to nothing, and Bi's in Bi₂Se₃ by over half.", "The line was fitted to shifts from −1.47 to +2.45 mm/s, so one outside that range may be further off."], "structure": {"cell": {"a": 13.717, "b": 7.895, "c": 11.116, "beta": 113.92}, "sites": [["Sr", "8f", 0.1676, 0.0824, 0.2493], ["Au", "4e", 0, 0.3608, 0.25], ["Au", "8f", 0.0644, 0.0911, 0.941], ["Au", "8f", 0.1028, 0.4185, 0.0689], ["Au", "8f", 0.1071, 0.3078, 0.7464], ["Au", "8f", 0.2265, 0.4217, 0.4438], ["Al", "4c", 0.25, 0.25, 0], ["Al", "8f", 0.0861, 0.2393, 0.4983]], "relaxed_in": "r²SCAN", "starting_structure": "a calculated one from the Alexandria database"}, "values": {"sites": {"Au1": {"isomer_shift_mm_per_s": null, "quadrupole_splitting_mm_per_s": 1.72, "Vzz_1e21_V_per_m2": 15.8, "asymmetry": 0.38, "Vzz_axis": "along b"}, "Au2": {"isomer_shift_mm_per_s": null, "quadrupole_splitting_mm_per_s": 1.76, "Vzz_1e21_V_per_m2": 16.6, "asymmetry": 0.03, "Vzz_axis": "at 70° to its shortest bond (to Al)"}, "Au3": {"isomer_shift_mm_per_s": null, "quadrupole_splitting_mm_per_s": 1.79, "Vzz_1e21_V_per_m2": 16.7, "asymmetry": 0.24, "Vzz_axis": "at 66° to its shortest bond (to Al)"}, "Au4": {"isomer_shift_mm_per_s": null, "quadrupole_splitting_mm_per_s": 1.59, "Vzz_1e21_V_per_m2": 14.9, "asymmetry": 0.15, "Vzz_axis": "at 65° to its shortest bond (to Al)"}, "Au5": {"isomer_shift_mm_per_s": null, "quadrupole_splitting_mm_per_s": 1.81, "Vzz_1e21_V_per_m2": 17.1, "asymmetry": 0.04, "Vzz_axis": "at 73° to its shortest bond (to Al)"}}}, "ground_state": {"method": "r²SCAN", "program": "dft", "energy_above_hull_meV_per_atom": 2, "magnetic_order": "none"}, "notes_on_the_results": {"notes": ["The parameters are for atoms at rest. Velocities are for the γ ray of 77.3 keV. The splitting has the sign of eQVzz, for the ground level's tabulated quadrupole moment Q of +547 mb (Stone, IAEA, INDC(NDS)-0833, 2021). A site's number counts its element's sites in the structure's order.", "At Au1 the isomer shift comes out as +3.45 mm/s.", "At Au2 the isomer shift comes out as +3.41 mm/s.", "At Au3 the isomer shift comes out as +3.19 mm/s.", "At Au4 the isomer shift comes out as +3.48 mm/s.", "At Au5 the isomer shift comes out as +3.44 mm/s.", "By Löwdin's projections in the DFT code, Au2's d orbitals hold 9.65 electrons, and dxy + dx²−y² − (dxz + dyz)/2 − dz² is −0.05, with z along the axis of Vzz; Au3's d orbitals hold 9.69 electrons, and dxy + dx²−y² − (dxz + dyz)/2 − dz² is −0.05, with z along the axis of Vzz; Au5's d orbitals hold 9.65 electrons, and dxy + dx²−y² − (dxz + dyz)/2 − dz² is −0.06, with z along the axis of Vzz. These counts move charge from anions to cations, so they compare only between sites with like neighbours, and to about 0.03 electron. A positive imbalance makes Vzz more positive, but uneven p orbitals, which aren't counted, often outweigh it.", "The isomer shift is against a source in Pt, from the density at the nucleus by a straight line that is fitted to the measured shifts of 12 sites. It misses those by nearly a fifth of their range, so the shift isn't given as a value."]}, "run_times": {"this_property": ["r²SCAN single point with electric field gradients (28 atoms, 200 k-points): 69 s on 16 vCPUs (Intel Xeon).", "r²SCAN single point with electric field gradients on a coarser k-mesh as a check (28 atoms, 108 k-points): 2.0 min on 4 vCPUs (Intel Xeon).", "r²SCAN single point (28 atoms, 192 k-points): 1.8 min on 16 vCPUs (Intel Xeon).", "Together these used 55 vCPU-minutes."]}}